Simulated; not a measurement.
{"formula": "Ga2GeTe", "space_group": "I-42d", "property": "phonon spectrum", "method": {"name": "harmonic phonons by finite displacements in r²SCAN+rVV10", "program": "The DFT code for the forces and phonopy 4.13 for the interpolation, with our own scripts for the force constants and sums", "known_error": "In our tests of r²SCAN on insulators without moments, the highest optical frequency at Γ, without any longitudinal shift, was typically 1.3% from the measured one (91 crystals) and the entropy at 298 K 1.2% (62), with nine in ten within about 6 and 4%, but one soft polar mode was 30% too low."}, "notes": ["The force constants are from frozen waves at 4 distinct wavevectors, on a superlattice that is at least 11 Å across.", "The LO–TO splitting is from Born charges and ε∞ found by perturbation theory with r²SCAN.", "The optical frequencies at Γ are without the shift of the longitudinal modes.", "The sums over the modes are given whether or not the crystal survives to each temperature, and leave out anharmonicity and thermal expansion.", "An instability between the calculated wavevectors could be missed, as could a weak one to a uniform strain.", "The Debye temperature is that of a Debye spectrum with the same mean frequency, and can lie far from the usual one, which rests on the sound waves.", "The dispersion's lines are in the reciprocal axes of the conventional cell, and run from Γ up to the wave that doubles the primitive cell. A point with * is interpolated, which is least sure for the lowest branches, and can make a real mode imaginary. At ζ = 0 the longitudinal modes have their shift for that direction.", "Wavevectors q are in the reciprocal axes of the conventional cell.", "The values leave out spin–orbit coupling.", "The remaining notes are on the crystal's structure and ground state.", "Without spin–orbit coupling, a narrow gap in r²SCAN+rVV10 of a compound of Sb, Te, Hg or Tl can be too wide as well as too narrow.", "With spin–orbit coupling a gap in r²SCAN+rVV10 is usually too narrow, so it needn't be nearer the real one than the gap without."], "values": {"has_imaginary_modes": false, "highest_frequency_cm-1": 299, "optical_frequencies_at_gamma_cm-1": [59, 59, 87, 87, 89, 93, 140, 140, 147, 160, 163, 163, 170, 176, 229, 231, 231, 244, 282, 282, 296], "highest_longitudinal_frequency_at_gamma_cm-1": 299, "frequencies_at_zone_boundary_cm-1": {"q = (1/2, 1/2, 0)": [46, 46, 49, 49, 61, 61, 87, 87, 126, 126, 154, 154, 160, 160, 171, 171, 197, 197, 237, 237, 265, 265, 289, 289], "q = (0, 0, 1)": [49, 49, 57, 57, 63, 63, 70, 70, 107, 107, 155, 155, 156, 156, 174, 174, 208, 208, 231, 231, 274, 274, 285, 285], "q = (1/2, 0, 1/2)": [55, 60, 66, 70, 72, 76, 92, 92, 107, 116, 132, 137, 154, 159, 160, 162, 199, 202, 233, 240, 261, 276, 278, 289]}, "dispersion_cm-1": {"(ζ, 0, 0)": {"ζ = 0": [0, 0, 0, 59, 59, 87, 87, 89, 93, 140, 142, 147, 160, 163, 170, 170, 176, 229, 231, 235, 244, 282, 284, 296], "ζ = 1/4*": [31, 39, 51, 64, 70, 76, 80, 90, 95, 137, 140, 142, 157, 159, 163, 169, 188, 212, 234, 242, 246, 280, 282, 293], "ζ = 1/2*": [56, 58, 65, 66, 71, 81, 90, 92, 104, 125, 126, 137, 154, 156, 164, 164, 198, 200, 232, 246, 253, 278, 280, 288], "ζ = 3/4*": [55, 62, 64, 64, 66, 69, 73, 80, 109, 111, 142, 146, 155, 159, 167, 171, 203, 204, 231, 240, 267, 275, 282, 286], "ζ = 1": [49, 49, 57, 57, 63, 63, 70, 70, 107, 107, 155, 155, 156, 156, 174, 174, 208, 208, 231, 231, 274, 274, 285, 285]}, "(ζ, ζ, 0)": {"ζ = 0": [0, 0, 0, 59, 59, 87, 87, 89, 93, 140, 142, 147, 160, 163, 170, 170, 176, 229, 231, 235, 244, 282, 284, 296], "ζ = 1/8*": [20, 24, 41, 59, 68, 80, 80, 91, 94, 139, 143, 144, 159, 162, 163, 169, 183, 218, 235, 238, 245, 282, 283, 295], "ζ = 1/4*": [38, 49, 58, 65, 67, 79, 80, 87, 89, 138, 142, 146, 157, 161, 163, 169, 191, 206, 234, 242, 248, 279, 283, 292], "ζ = 3/8*": [50, 51, 54, 58, 61, 66, 75, 91, 108, 134, 150, 152, 158, 161, 167, 170, 195, 199, 234, 241, 256, 273, 286, 291], "ζ = 1/2": [46, 46, 49, 49, 61, 61, 87, 87, 126, 126, 154, 154, 160, 160, 171, 171, 197, 197, 237, 237, 265, 265, 289, 289]}, "(0, 0, ζ)": {"ζ = 0": [0, 0, 0, 59, 59, 87, 87, 89, 93, 140, 140, 147, 163, 163, 169, 170, 176, 229, 231, 231, 244, 282, 282, 299], "ζ = 1/4*": [15, 15, 29, 60, 60, 84, 84, 85, 87, 142, 142, 145, 163, 163, 169, 172, 182, 222, 231, 231, 252, 281, 281, 299], "ζ = 1/2*": [29, 29, 56, 60, 60, 76, 77, 78, 78, 139, 146, 146, 161, 161, 170, 175, 193, 213, 231, 231, 265, 278, 278, 296], "ζ = 3/4*": [43, 43, 58, 58, 64, 69, 73, 73, 85, 126, 151, 151, 159, 159, 171, 176, 203, 210, 231, 231, 275, 275, 276, 292], "ζ = 1": [49, 49, 57, 57, 63, 63, 70, 70, 107, 107, 155, 155, 156, 156, 174, 174, 208, 208, 231, 231, 274, 274, 285, 285]}}, "density_of_states": {"bin_width_cm-1": 20, "percent_of_modes": [0, 1, 10, 16, 8, 2, 8, 10, 12, 5, 3, 7, 3, 7, 8]}, "mean_frequency_cm-1": 153, "mean_frequency_by_element_cm-1": {"Ga": 158, "Ge": 184, "Te": 113}, "debye_temperature_of_the_mean_frequency_K": 294, "widest_gap_cm-1": 0, "zero_point_energy_meV_per_atom": 28.5, "vibrational_free_energy_meV_per_atom": {"50 K": 28, "100 K": 22, "200 K": 0, "298 K": -33, "600 K": -178, "1000 K": -431}, "vibrational_entropy_J_per_K_mol_atoms": {"50 K": 5.3, "100 K": 14.2, "200 K": 27.9, "298 K": 37.1, "600 K": 54.0, "1000 K": 66.6}, "isochoric_heat_capacity_J_per_K_mol_atoms": {"50 K": 9.0, "100 K": 16.7, "200 K": 22.1, "298 K": 23.6, "600 K": 24.6, "1000 K": 24.8}, "isochoric_specific_heat_at_298_K_J_per_g_K": 0.278, "mean_on_site_force_constant_N_per_m": {"Ga": 126, "Ge": 179, "Te": 112}, "rms_displacement_along_one_axis_at_298_K_Å": {"Ga": 0.109, "Ge": 0.101, "Te": 0.097}, "rms_displacement_along_one_axis_at_0_K_Å": {"Ga": 0.046, "Ge": 0.043, "Te": 0.038}, "rms_displacement_by_axis_at_298_K_Å": {"Ga": {"c": 0.109, "perpendicular to c": 0.11}, "Ge": {"c": 0.099, "perpendicular to c": 0.102}, "Te": {"c": 0.098, "perpendicular to c": 0.097}}}, "structure": {"cell": {"a": 5.934, "c": 11.879}, "sites": [["Ga", "8d", 0.2056, 0.25, 0.125], ["Ge", "4a", 0, 0, 0], ["Te", "4b", 0, 0, 0.5]], "relaxed_in": "r²SCAN+rVV10", "starting_structure": "a calculated one from the Alexandria database"}, "ground_state": {"method": "r²SCAN+rVV10", "program": "dft", "energy_above_hull_meV_per_atom": 0, "magnetic_order": "none"}, "notes_on_the_results": {"notes": ["The zone's boundary is listed only where a wave doubles the cell. The softest mode there has 45% of its kinetic energy on Ga, 38% on Te and 18% on Ge, and moves the atoms mostly perpendicular to c.", "The spectrum has no gap wider than 6 cm⁻¹."]}, "run_times": {"this_property": ["r²SCAN+rVV10 single point (8 atoms, 256 k-points): 20 s on 4 vCPUs (AMD EPYC).", "r²SCAN+rVV10 single point, 30 runs: from 12 s (8 atoms, 256 k-points) to 38 s (16 atoms, 128 k-points) on 16 vCPUs, summing to 13 min.", "r²SCAN DFPT permittivity and Born charges with their ground state (8 atoms, 200 k-points, further k-points of its own for the field's response): 8.3 min on 4 vCPUs (Intel Xeon Platinum 8259CL).", "phonopy, phonon spectrum and thermal properties from given force constants (8 atoms): 3 s on 4 vCPUs (AMD EPYC).", "phonopy, phonon density of states from given force constants (8 atoms): 2 s on 4 vCPUs (Intel Xeon).", "phonopy, phonon dispersion from given force constants (8 atoms): 2 s on 4 vCPUs (Intel Xeon).", "Together these used 4.0 vCPU-hours."]}}